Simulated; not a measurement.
{"material": "amorphous SiO₂/largely crystalline HfO₂ with an oxide layer of 75% Zr and 25% La", "family": "dipole layers between amorphous silica and largely crystalline hafnia", "design": {"dopant": "La", "codopant": "Zr", "share": 75}, "added_cations_1e14_per_cm2": {"La": 1.81, "Zr": 5.44}, "method": "Learned potentials made this structure. NEP89 quenched the two films, and PET-MAD relaxed them, and then, with every mass set to 25 u, melted the middle of the stack at 5000 K, held it at 3200 K for 4.5 ps, cooled it to 1400 K in 9 ps and then to 100 K, and relaxed it. r²SCAN at 500 eV (PAW, Γ point, dipole correction) then relaxed it for up to 12 steps, towards 0.12 eV/Å. Atoms tagged 0 stayed where the potentials put them, and those tagged 2 moved as one body. The undoped stacks' and crystalline oxides' values were calculated beforehand in the DFT code, with the same PAW files. A threshold shift is the vacuum step of a blank, which is the same stack with a layer of HfO₂, less this stack's.", "check_against_measurements": "This method missed its check: for six elements, differences between mean shifts were 0.32 V off, where 0.25 was allowed and predicting no change gives 0.44. That supports a large change's direction, and not its size. The other quantities are unchecked. No measured shift was compared for Zr.", "limits": "There is no silicon channel, gate metal or fixed charge, and the layer was put at the interface by hand. The potentials have no explicit long-range electrostatics. PET-MAD's energies favour large dipoles more than r²SCAN's do, so it probably exaggerates differences between layers. The slab's free faces can set its gap. The melt's height is fixed by an assumed volume for each oxide, which the added thickness mostly repeats.", "note": "This is one small glass. Its step scatters from glass to glass by 0.6 to 1.2 V, depending on the layer, so only the mean of many is a prediction. A state's shares are as the DFT code divides it among the atoms, and another division would give other shares.", "zero_of_the_shifts": "The blank only adds HfO₂ to HfO₂, which should shift nothing, yet its vacuum step lies 0.26 ± 0.05 V from that of the stack with no layer, for an unknown cause. So the zero of these shifts is unsure by about that much, and those from the blank were mostly more negative than the measured ones. This layer's mean shift is negative from the blank and positive from the stack with no layer, so the calculation doesn't show which way it moves a threshold.", "threshold_shift_of_all_cells_V": {"mean": -0.254, "standard_error": 0.067, "cells": 128, "mean_from_the_stack_with_no_layer": 0.01}, "r2SCAN": {"vacuum_step_hafnia_less_silica_eV": -0.544, "slab_gap_eV": 4.389, "highest_filled_state_shares": {"Si": 0.0, "O": 0.96, "Hf": 0.04, "Zr": 0.0, "La": 0.0}, "lowest_empty_state_shares": {"Si": 0.0, "O": 0.39, "Hf": 0.57, "Zr": 0.04, "La": 0.0}, "threshold_shift_V": -1.321, "largest_force_left_eV_per_angstrom": 0.378, "dopants": {"La": {"effective_coordination_number": 5.0, "oxygen_bond_angstrom": 2.368, "share_of_its_oxygens_on_Si": 0.3, "share_of_its_oxygens_on_Hf": 0.7}, "Zr": {"effective_coordination_number": 5.54, "oxygen_bond_angstrom": 2.093, "share_of_its_oxygens_on_Si": 0.27, "share_of_its_oxygens_on_Hf": 0.65}}, "Si_O_Si_bridges": 43, "oxygens_on_one_Si": 10, "O_O_bonds": 0}, "structure_from_the_learned_potentials": {"cell_angstrom": [10.5, 10.5, 29.0], "elements": "Si O O O O Si O Si O O O O O O O O Si O O O O Si Si O Si Si Si Si O O O O O O O O O Si O O O Si Si O O O Si O Si Si Si Si O O Si O O O O O O O Si Si O O Si Si O Si O O O O O O O Hf O O O O O O Hf Hf Hf Hf Hf Hf Hf O O Hf Hf Hf Hf Hf Hf Hf Hf Hf Hf O O O O O Hf O O O Hf O O Hf O O O O O O O O O O O O O Hf O O Hf O O O O O Hf O O O O O O O Zr O O Zr O O O Zr La Zr La O O O O O Zr Zr O O O", "tags": "00000110011001011111111110001000100000011011111001110100100101001111111022111212111212111222212111111221221221112122111222122212221122221112211211111111111111111111111", "positions_angstrom": [[9.438, 1.567, 7.209], [3.667, 6.087, 7.368], [10.252, 8.343, 5.588], [7.912, 2.169, 7.362], [0.241, 3.894, 8.49], [0.459, 7.603, 11.71], [4.993, 6.747, 14.984], [0.986, 3.529, 7.116], [6.335, 0.138, 7.123], [6.751, 5.735, 11.325], [4.358, 6.163, 12.331], [3.45, 8.221, 8.891], [4.907, 9.695, 5.231], [1.745, 2.293, 10.169], [9.073, 8.654, 8.087], [10.279, 0.422, 14.032], [9.312, 5.672, 13.451], [4.228, 2.292, 11.066], [0.436, 4.998, 10.709], [3.447, 8.435, 13.664], [1.878, 6.766, 11.789], [5.407, 6.606, 11.112], [5.785, 1.995, 10.616], [0.267, 7.846, 15.162], [9.901, 4.827, 9.484], [6.342, 1.71, 7.478], [2.511, 9.424, 8.301], [1.383, 8.343, 5.792], [8.161, 8.216, 10.362], [2.467, 2.821, 7.239], [5.47, 8.047, 7.172], [5.261, 2.635, 6.662], [6.619, 3.127, 11.395], [9.355, 0.16, 6.428], [1.267, 4.969, 6.442], [10.402, 2.577, 6.353], [9.43, 6.233, 8.828], [3.481, 10.419, 5.643], [10.253, 1.352, 8.603], [1.789, 10.315, 9.411], [5.154, 6.473, 9.49], [2.72, 5.62, 6.122], [1.908, 5.247, 11.267], [8.576, 4.144, 10.093], [5.899, 2.035, 9.009], [8.361, 6.636, 14.296], [3.142, 9.893, 14.304], [7.583, 8.795, 5.843], [6.082, 9.27, 6.308], [2.898, 3.116, 10.899], [3.908, 6.893, 13.755], [9.324, 7.757, 9.373], [2.229, 6.995, 5.358], [0.192, 0.644, 11.308], [9.071, 9.065, 6.499], [2.196, 9.582, 5.073], [5.567, 4.699, 16.845], [1.453, 8.596, 7.398], [3.56, 4.339, 5.455], [5.526, 8.164, 11.458], [3.37, 10.364, 7.283], [0.234, 8.016, 10.164], [4.518, 7.212, 8.18], [3.714, 2.834, 6.142], [8.511, 4.434, 12.743], [9.785, 6.666, 12.244], [0.679, 0.022, 12.758], [7.617, 4.377, 11.394], [2.212, 3.902, 12.316], [0.8, 1.021, 9.834], [3.003, 4.621, 10.22], [3.457, 1.497, 5.212], [0.333, 9.712, 21.901], [3.837, 1.938, 22.109], [2.16, 8.072, 19.985], [5.527, 8.026, 20.327], [5.557, 0.225, 20.024], [7.336, 0.466, 23.489], [5.601, 2.685, 20.32], [7.332, 9.711, 21.902], [2.363, 9.924, 15.797], [9.233, 2.705, 16.349], [2.051, 2.703, 20.308], [5.584, 6.872, 23.92], [5.661, 4.035, 18.756], [3.835, 0.464, 23.488], [7.341, 1.321, 19.733], [7.244, 6.644, 19.999], [9.076, 3.754, 18.055], [2.084, 8.303, 22.385], [9.085, 3.056, 22.405], [9.083, 4.43, 23.874], [2.086, 1.616, 23.925], [0.468, 6.818, 19.854], [5.585, 8.302, 22.385], [8.9, 9.4, 17.851], [3.838, 6.664, 19.767], [5.638, 9.197, 18.638], [1.894, 4.08, 14.54], [3.794, 1.229, 19.867], [1.931, 4.061, 18.805], [7.334, 5.722, 23.5], [3.834, 5.723, 23.499], [0.119, 5.099, 18.809], [9.084, 6.871, 23.92], [5.583, 9.677, 23.852], [7.359, 7.95, 18.519], [2.082, 4.43, 23.874], [5.585, 3.054, 22.406], [7.568, 5.094, 18.778], [2.104, 5.585, 20.182], [0.427, 10.489, 17.797], [0.334, 5.722, 23.498], [3.69, 5.055, 18.425], [3.832, 4.462, 21.92], [0.335, 0.466, 23.488], [9.109, 7.339, 20.423], [4.621, 7.466, 18.002], [5.493, 5.531, 20.135], [0.333, 4.464, 21.918], [5.584, 4.43, 23.873], [7.335, 4.464, 21.919], [0.497, 2.549, 18.187], [0.335, 1.94, 22.11], [9.087, 9.675, 23.853], [2.083, 6.872, 23.918], [2.061, 0.217, 19.703], [3.834, 7.186, 22.103], [0.333, 7.185, 22.101], [9.085, 8.301, 22.385], [9.097, 0.122, 19.638], [7.2, 2.663, 18.257], [2.086, 3.054, 22.405], [9.085, 1.614, 23.927], [7.334, 7.185, 22.102], [7.336, 1.94, 22.111], [3.835, 2.552, 18.349], [3.933, 10.238, 18.053], [0.316, 1.225, 19.741], [5.587, 1.615, 23.927], [2.085, 9.677, 23.853], [9.099, 10.43, 16.116], [9.106, 2.66, 20.136], [3.83, 9.711, 21.9], [6.271, 0.568, 11.095], [10.483, 7.886, 18.136], [0.044, 1.34, 16.109], [0.091, 5.067, 14.272], [4.464, 0.269, 14.532], [3.776, 5.735, 16.405], [7.11, 10.465, 18.07], [8.231, 8.279, 16.272], [0.389, 8.911, 12.639], [0.387, 6.445, 16.464], [7.145, 6.324, 16.232], [9.181, 8.959, 14.642], [4.005, 1.767, 16.082], [1.745, 4.758, 16.588], [2.676, 6.059, 14.442], [2.253, 7.258, 17.146], [2.239, 0.179, 13.135], [1.695, 2.231, 15.252], [2.112, 9.225, 17.812], [7.049, 9.335, 11.545], [3.772, 3.885, 15.204], [9.197, 5.34, 16.735], [7.803, 9.353, 13.283]]}, "structure_after_r2SCAN": {"cell_angstrom": [10.5, 10.5, 29.0], "elements": "Si O O O O Si O Si O O O O O O O O Si O O O O Si Si O Si Si Si Si O O O O O O O O O Si O O O Si Si O O O Si O Si Si Si Si O O Si O O O O O O O Si Si O O Si Si O Si O O O O O O O Hf O O O O O O Hf Hf Hf Hf Hf Hf Hf O O Hf Hf Hf Hf Hf Hf Hf Hf Hf Hf O O O O O Hf O O O Hf O O Hf O O O O O O O O O O O O O Hf O O Hf O O O O O Hf O O O O O O O Zr O O Zr O O O Zr La Zr La O O O O O Zr Zr O O O", "tags": "00000110011001011111111110001000100000011011111001110100100101001111111022111212111212111222212111111221221221112122111222122212221122221112211211111111111111111111111", "positions_angstrom": [[9.438, 1.567, 7.209], [3.667, 6.087, 7.368], [10.252, 8.343, 5.588], [7.912, 2.169, 7.362], [0.241, 3.894, 8.49], [0.466, 7.597, 11.635], [5.025, 6.664, 14.846], [0.986, 3.529, 7.116], [6.335, 0.138, 7.123], [6.635, 5.452, 11.268], [4.269, 6.076, 12.247], [3.45, 8.221, 8.891], [4.907, 9.695, 5.231], [1.846, 2.284, 10.035], [9.073, 8.654, 8.087], [10.298, 0.367, 13.923], [9.338, 5.587, 13.304], [4.287, 2.399, 11.045], [0.396, 4.976, 10.704], [3.463, 8.416, 13.618], [1.869, 6.762, 11.728], [5.396, 6.47, 11.099], [5.774, 1.876, 10.607], [0.46, 7.657, 14.737], [9.878, 4.814, 9.465], [6.342, 1.71, 7.478], [2.511, 9.424, 8.301], [1.383, 8.343, 5.792], [8.168, 8.162, 10.356], [2.467, 2.821, 7.239], [5.47, 8.047, 7.172], [5.261, 2.635, 6.662], [6.797, 2.825, 11.407], [9.355, 0.16, 6.428], [1.267, 4.969, 6.442], [10.402, 2.577, 6.353], [9.43, 6.233, 8.828], [3.481, 10.419, 5.643], [10.253, 1.352, 8.603], [1.787, 10.302, 9.408], [5.182, 6.479, 9.468], [2.72, 5.62, 6.122], [1.886, 5.238, 11.223], [8.541, 4.08, 9.966], [5.905, 1.986, 9.008], [8.287, 6.464, 14.116], [3.08, 9.861, 14.302], [7.583, 8.795, 5.843], [6.082, 9.27, 6.308], [2.924, 3.156, 10.813], [3.879, 6.858, 13.677], [9.341, 7.752, 9.358], [2.229, 6.995, 5.358], [0.228, 0.75, 11.27], [9.071, 9.065, 6.499], [2.196, 9.582, 5.073], [5.658, 4.403, 16.574], [1.453, 8.596, 7.398], [3.56, 4.339, 5.455], [5.633, 7.977, 11.581], [3.37, 10.364, 7.283], [0.272, 8.01, 10.085], [4.518, 7.212, 8.18], [3.714, 2.834, 6.142], [8.609, 4.32, 12.58], [9.764, 6.694, 12.162], [0.724, 0.037, 12.661], [7.634, 4.191, 11.311], [2.212, 3.873, 12.213], [0.837, 1.049, 9.792], [2.965, 4.659, 10.125], [3.457, 1.497, 5.212], [0.399, 9.435, 21.631], [3.903, 1.661, 21.839], [2.263, 7.83, 19.814], [5.596, 7.798, 20.05], [5.621, 0.001, 19.794], [7.402, 0.189, 23.22], [5.648, 2.46, 20.058], [7.397, 9.434, 21.632], [2.15, 9.751, 15.667], [9.243, 2.493, 16.105], [2.174, 2.488, 19.989], [5.649, 6.596, 23.65], [5.724, 3.834, 18.549], [3.901, 0.187, 23.218], [7.383, 1.11, 19.503], [7.297, 6.456, 19.722], [9.12, 3.566, 17.781], [2.15, 8.026, 22.115], [9.15, 2.779, 22.135], [9.148, 4.153, 23.604], [2.151, 1.339, 23.655], [0.538, 6.615, 19.646], [5.65, 8.025, 22.115], [8.98, 9.217, 17.681], [3.897, 6.404, 19.543], [5.679, 8.989, 18.401], [1.888, 3.942, 14.466], [3.859, 0.998, 19.539], [1.908, 3.894, 18.532], [7.399, 5.445, 23.23], [3.899, 5.446, 23.229], [0.109, 4.908, 18.638], [9.149, 6.594, 23.65], [5.648, 9.4, 23.582], [7.4, 7.743, 18.191], [2.148, 4.153, 23.604], [5.651, 2.777, 22.136], [7.598, 4.915, 18.498], [2.155, 5.36, 19.927], [0.374, 10.356, 17.648], [0.399, 5.445, 23.228], [3.757, 4.771, 18.212], [3.898, 4.185, 21.65], [0.401, 0.189, 23.218], [9.151, 7.178, 20.12], [4.774, 7.112, 17.736], [5.568, 5.318, 19.934], [0.399, 4.187, 21.648], [5.65, 4.154, 23.604], [7.4, 4.187, 21.649], [0.509, 2.385, 17.943], [0.4, 1.664, 21.84], [9.153, 9.398, 23.583], [2.149, 6.595, 23.648], [2.079, 0.009, 19.455], [3.9, 6.909, 21.833], [0.399, 6.908, 21.832], [9.15, 8.024, 22.115], [9.121, -0.083, 19.484], [7.24, 2.447, 18.003], [2.152, 2.778, 22.135], [9.151, 1.338, 23.657], [7.4, 6.908, 21.832], [7.402, 1.663, 21.841], [4.083, 2.233, 17.96], [3.954, 9.899, 17.906], [0.336, 1.038, 19.518], [5.653, 1.338, 23.657], [2.151, 9.4, 23.583], [9.08, 10.212, 15.931], [9.15, 2.449, 19.894], [3.895, 9.434, 21.63], [6.038, 0.38, 11.046], [10.681, 7.793, 18.007], [0.114, 1.164, 15.934], [0.138, 4.994, 14.073], [4.4, 0.219, 14.604], [3.794, 5.674, 16.26], [7.162, 10.245, 17.836], [8.919, 7.795, 16.191], [0.352, 8.954, 12.478], [0.36, 6.419, 16.207], [7.177, 6.197, 16.112], [9.349, 8.812, 14.457], [4.91, 2.078, 15.747], [1.757, 4.658, 16.429], [2.679, 6.01, 14.382], [2.317, 7.104, 16.972], [2.28, 0.131, 13.039], [1.672, 2.131, 15.078], [2.072, 9.083, 17.666], [7.046, 9.257, 11.556], [3.825, 3.849, 14.908], [9.276, 5.133, 16.488], [7.808, 9.302, 13.287]]}, "run_times": ["melt and quench of 2 cells with the learned potential PET-MAD, 64 runs (167 atoms): 2,457 to 5,868 s each on 4 vCPUs (AMD EPYC, Intel Xeon).", "r²SCAN relaxation, 128 runs (167 atoms): 83 to 925 s each on 16 vCPUs (AMD EPYC, Intel Xeon).", "HSE06 single point, 4 runs (167 atoms): 431 to 597 s each on 16 vCPUs (AMD EPYC)."]}